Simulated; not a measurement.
{"formula": "BaSrPd2As2", "space_group": "P-3m1", "property": "electric field gradients and quadrupole couplings", "method": {"name": "r²SCAN+rVV10", "program": "dft", "known_error": "In our tests on 74 crystals, 83 quadrupole couplings of various elements lay typically 10% from the measured ones, and within 25% four times in five, though small ones can be far off."}, "notes": ["The gradients are for atoms at rest. Vzz is the tensor's principal value of largest size. A coupling is the size of eQVzz/h, for the isotope's tabulated quadrupole moment Q (Stone, IAEA, INDC(NDS)-0833, 2021)."], "caution": "Some of these results are doubtful; see the notes after them.", "values": {"sites": {"Ba": {"Vzz_1e21_V_per_m2": -7.8, "asymmetry": 0.0, "isotope": "137Ba", "quadrupole_coupling_size_MHz": 44.5, "highest_NQR_line_MHz": 22.3}, "Sr": {"Vzz_1e21_V_per_m2": -2.02, "asymmetry": 0.0, "isotope": "87Sr", "quadrupole_coupling_size_MHz": 14.9, "highest_NQR_line_MHz": 2.48}, "Pd": {"Vzz_1e21_V_per_m2": null}, "As": {"Vzz_1e21_V_per_m2": -12.5, "asymmetry": 0.0, "Vzz_axis": "along c", "isotope": "75As", "quadrupole_coupling_size_MHz": 93.7, "highest_NQR_line_MHz": 46.8}}}, "structure": {"cell": {"a": 4.306, "c": 9.174}, "sites": [["Ba", "1a", 0, 0, 0], ["Sr", "1b", 0, 0, 0.5], ["Pd", "2d", "1/3", "2/3", 0.2615], ["As", "2d", "1/3", "2/3", 0.7404]], "relaxed_in": "r²SCAN+rVV10", "starting_structure": "a calculated one from the Alexandria database"}, "ground_state": {"method": "r²SCAN+rVV10", "program": "dft", "energy_above_hull_meV_per_atom": 4, "magnetic_order": "none"}, "notes_on_the_results": {"notes": ["In 10²¹ V/m², Vzz comes out as +5.44 (asymmetry 0.00) at Pd. That isn't given as a value, since it's what is left of large parts that cancel, on which our codes have disagreed.", "By Löwdin's projections, As's p orbital along the axis of Vzz holds 1.43 electrons, and the two across it 1.20 each on average. These counts move charge from anions to cations, so they compare only between sites with like neighbours, and to about 0.03 electron. In our tests such counts followed large changes of a gradient, but not always those of about 10%.", "At Ba and Sr, a coarser mesh of k-points may change the gradient by up to a quarter, or by 0.04 × 10²¹ V/m² where it is small."]}, "run_times": {"this_property": ["r²SCAN+rVV10 single point with electric field gradients, 2 runs (6 atoms): 10 s (1,575 k-points) and 11 s (3,087 k-points) on 16 vCPUs (AMD EPYC).", "r²SCAN+rVV10 single point (6 atoms, 882 k-points): 24 s on 4 vCPUs (AMD EPYC).", "Together these used 7.2 vCPU-minutes."]}}